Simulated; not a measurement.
{"formula": "Ba2Fe2OSe2F2", "space_group": "I4/mmm", "property": "relaxed structure and formation energy", "method": {"name": "r²SCAN", "program": "dft", "known_error": "On oxides and halides in our tests, it missed measured formation enthalpies by 0.07 eV per atom and volumes by 1% on average. Its competing phases and elements may have used one too. Put on one zero, their energies agreed within 0.13 meV per atom in nine of ten, but about one magnetic run in fifty ended in another state."}, "notes": ["A learned potential took the relaxation's first steps, and DFT finished it. No distortion of lower symmetry was looked for, except any that an order of spins or orbitals brings, so the crystal may be unstable against one.", "The hull is built from a list of measured and predicted phases of these elements, in the same method. Most of those were relaxed by a learned potential and then loosely by DFT, which in a few left the potential's cell as it was.", "In our tests the cohesive energies of 22 transition metals missed by 0.4 eV per atom on average, and a compound carries its elements' errors in proportion.", "Our list of phases has no other structure of this formula, so none was compared.", "Its gap is called direct or indirect in the zone of the magnetic cell, which is 4 times as large as the crystal's primitive cell and folds its bands.", "r²SCAN can choose the wrong magnetic order, or give one to a crystal that really has none.", "r²SCAN puts the magnetic metals Cr, Fe and Co too low in energy beside many of their compounds, so this crystal's energy above the hull may be too high."], "caution": "Some of these results are doubtful; see the notes after them.", "values": {"formation_energy_eV_per_atom": -2.313, "energy_above_hull_meV_per_atom": 31, "cohesive_energy_eV_per_atom": 4.88, "band_gap_eV": 0.78, "gap_is_direct": true, "least_direct_gap_eV": 0.78, "density_g_per_cm3": 5.78, "volume_Å3_per_atom": 19.1, "magnetic_order": "antiferromagnetic", "kind_of_order_is_decided_in_this_method": true, "net_moment_μB_per_formula_unit": 0.0, "dimensions_of_bonding": 3, "is_polar": false, "nearest_neighbours_Å": {"Fe–O": 2.09, "Ba–F": 2.62, "Fe–Se": 2.72}, "neighbours": {"Ba": "4 F at 2.62 Å, 1 O at 3.34 Å and 4 Se at 3.36 Å", "Fe": "2 O at 2.09 Å (180° apart) and 4 Se at 2.72 Å [FeO₂Se₄ octahedron, angles 80 to 100°]", "O": "4 Fe at 2.09 Å and 2 Ba at 3.34 Å", "Se": "4 Fe at 2.72 Å and 4 Ba at 3.36 Å", "F": "4 Ba at 2.62 Å"}, "shortest_distances_of_other_pairs_Å": {"Fe–Fe": 2.95, "Ba–Fe": 3.94}, "lowest_mixture_of_other_formulas": [{"formula": "BaF2", "space_group": "Fm-3m", "share_of_atoms": 0.333, "formation_energy_eV_per_atom": -4.183, "structure_is_from": "the Materials Project"}, {"formula": "BaFe2Se3", "space_group": "Pmc2_1", "share_of_atoms": 0.333, "formation_energy_eV_per_atom": -1.097, "structure_is_from": "the Materials Project"}, {"formula": "Fe3O4", "space_group": "Fd-3m", "share_of_atoms": 0.194, "formation_energy_eV_per_atom": -1.639, "structure_is_from": "the Materials Project"}, {"formula": "BaSe", "space_group": "Fm-3m", "share_of_atoms": 0.111, "formation_energy_eV_per_atom": -2.389, "structure_is_from": "the Materials Project"}, {"formula": "Fe", "share_of_atoms": 0.028}], "energy_above_that_mixture_meV_per_atom": 31}, "measured": ["Measured at an unlisted temperature: a = 4.195 Å and c = 19.522 Å (Kabbour et al., Journal of the American Chemical Society, 2008; COD 4107933). The relaxed volume is 0.1% larger. In the measured cell, the relaxed fractional coordinates put every atom within 0.03 Å of its measured place.", "The measured hyperfine field of its Fe atoms is 20.4 T, at a low temperature, by Mössbauer spectroscopy (quoted by Günther et al., arXiv:1404.0249, 2014).", "Measured: volume 19.08 Å³/atom (293 K, diffraction)."], "structure": {"cell": {"a": 4.175, "c": 19.726}, "sites": [["Ba", "4e", 0, 0, 0.1695], ["Fe", "4c", 0, 0.5, 0], ["O", "2a", 0, 0, 0], ["Se", "4e", 0, 0, 0.4116], ["F", "4d", 0, 0.5, 0.25]], "relaxed_in": "r²SCAN", "before_relaxation": {"source": "a measured one from the Crystallography Open Database", "space_group": "I4/mmm", "cell": {"a": 4.195, "c": 19.522}, "sites": [["Ba", "4e", 0, 0, 0.1694], ["Fe", "4c", 0, 0.5, 0], ["O", "2a", 0, 0, 0], ["Se", "4e", 0, 0, 0.4102], ["F", "4d", 0, 0.5, 0.25]]}}, "notes_on_the_results": {"notes": ["Through its 1 O, 4 Se and 4 F, Ba shares faces with 4 Ba and 4 Fe, edges with 4 Ba, and corners with 5 Ba and 8 Fe. Through its 2 O and 4 Se, Fe shares faces with 4 Ba and 4 Fe, edges with 2 Fe, and corners with 8 Ba and 2 Fe (Fe–O–Fe 180°).", "The formation energy is relative to bcc Ba, ferromagnetic bcc Fe, O₂ molecules, trigonal Se and F₂ molecules.", "The relaxed crystal is itself among the listed phases, one from the Materials Project, and the Materials Project or the COD lists a sample in its space group.", "Without a U, the gap in r²SCAN of a compound with moments on an open d shell can be several times too narrow."]}, "run_times": {"relaxation_and_ground_state": ["r²SCAN single point, 3 runs (9 atoms, spin-polarised): from 16 s (64 k-points) to 64 s (576 k-points) on 4 vCPUs (AMD EPYC), summing to 1.8 min.", "r²SCAN single point (18 atoms, 128 k-points, spin-polarised, light settings): 18 s on 16 vCPUs (AMD EPYC).", "r²SCAN relaxation (9 atoms, 243 k-points, spin-polarised, 6 steps): 11 s on 16 vCPUs (AMD EPYC).", "r²SCAN single point, 3 runs (9 atoms, light settings): from 11 s (256 k-points) to 18 s (392 k-points, spin-polarised) on 4 vCPUs (AMD EPYC), summing to 45 s.", "r²SCAN single point, 7 runs (spin-polarised): from 9 s (18 atoms, 128 k-points, light settings) to 31 s (36 atoms, 98 k-points) on 16 vCPUs (AMD EPYC), summing to 2.2 min.", "r²SCAN single point with band energies, 2 runs (36 atoms, 98 k-points, spin-polarised): 59 s (bands at 23 k-points) and 83 s (bands at 80 k-points) on 16 vCPUs (AMD EPYC).", "Together these used 91 vCPU-minutes."]}}